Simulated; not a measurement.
{"formula": "LaAgIn3", "space_group": "C2/m", "property": "plasma frequency and Fermi velocity", "method": {"name": "r²SCAN", "program": "The DFT code and BoltzTraP2 26.3.1", "known_error": "In our tests on 28 metals, its plasma frequencies missed the measured ones by 13% in the median and were mostly too high, most of all in the magnets Fe and FeSn, at 1.7 and 2.6 times the measured."}, "notes": ["BoltzTraP2 interpolated the bands from 1690 irreducible k-points. The sums over the Fermi surface are at 300 K, without spin–orbit coupling. The plasma frequency is Drude's, unscreened. All electrons are taken to have one mean free path λ, which isn't calculated. Correlations that make electrons heavier are left out."], "structure": {"cell": {"a": 14.843, "b": 4.877, "c": 7.319, "beta": 104.26}, "sites": [["La", "4i", 0.1284, 0, 0.4614], ["Ag", "4i", 0.4816, 0, 0.3025], ["In", "4i", 0.0807, 0, 0.9111], ["In", "4i", 0.2851, 0, 0.204], ["In", "4i", 0.3442, 0, 0.8264]], "relaxed_in": "r²SCAN", "starting_structure": "a calculated one from the Alexandria database"}, "values": {"plasma_frequency_eV": 3.66, "rms_fermi_velocity_1e5_m_per_s": 5.72, "resistivity_times_mean_free_path_1e-16_ohm_m2": 22.8, "lowest_plasma_frequency_eV": 3.02, "highest_plasma_frequency_eV": 4.06, "resistivity_times_mean_free_path_along_best_axis_1e-16_ohm_m2": 20.0, "resistivity_times_mean_free_path_along_worst_axis_1e-16_ohm_m2": 31.9}, "ground_state": {"method": "r²SCAN", "program": "dft", "energy_above_hull_meV_per_atom": 85, "magnetic_order": "none"}, "notes_on_the_results": {"notes": ["The plasma frequency is 4.06 eV at 14° from a, 3.83 along b and 3.02 at 14° from the normal to the ab plane, with a root mean square of 3.66. On their own k-mesh, these sums have 0.40 states per eV and atom at the Fermi level.", "The resistivity times λ is 31.9 × 10⁻¹⁶ Ω m² at 16° from the normal to the ab plane and 20.0 across that direction, with a harmonic mean of 22.8."]}, "run_times": {"this_property": ["r²SCAN single point with band energies, 7 runs (10 atoms, 192 k-points): from 14 s (bands at 320 k-points) to 2.1 min (bands at 1,690 k-points) on 16 vCPUs, summing to 4.5 min.", "BoltzTraP2, band interpolation and Boltzmann transport, 4 runs (10 atoms, 6 bands): from 3 s (102 irreducible k-points) to 14 s (1,690 irreducible k-points) on 4 vCPUs (AMD EPYC), summing to 24 s.", "Together these used 74 vCPU-minutes."]}}